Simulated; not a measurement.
{"series": "A molecule breaks one of a surface atom's bonds (the proton's relay: none; the surface: Si(100)-(2×1), with one F on each dimer atom; the site: 1; the bond: to *Si (a back bond); the atom's end groups: F₃; the atom's bonds to the solid: 1; the earlier steps: 2 × F₂)", "what_changes": "the etchant", "about": "These values are gathered from the members' own records, and the series may have further members that aren't given here. A pair of members is compared in the methods that have both. The methods disagree on it if two put it in opposite orders, each by more than any stated margin, and it's otherwise too close to tell if one is within that margin. Signs are counted likewise. A percentage is null where the mean size is within the margin. Agreement between methods doesn't show that they're right.", "quantities": [{"quantity": "the adsorption energy, in eV", "methods_and_checks": [{"for": ["Br₂"], "about": "Plane-wave PAW DFT on slabs in VASP 6.6.1, with no zero-point terms. A learned potential proposed the structures, r²SCAN+rVV10 converged them, and any other method is a single point on those. Where 17 saddles from the same search were set against experiments, mostly for small molecules on silicon and metals, r²SCAN+rVV10's energy from the gas was off by 0.38 eV on average (70% of their mean size), and too low in 16. Against seven measured activation energies of eliminations from silanes, halodisilanes and germanes in the gas, r²SCAN+rVV10 with zero-point terms was off by 0.18 eV on average (8%), and missed our mark on the changes between like reactions (0.28 eV off, or about 100% of their mean size). On those molecules ωB97M-V (7%) and CCSD(T) (5%) met our marks. The highest step of one atom's removal didn't predict the measured activation energies of eight whole etches of Si and SiO₂, and missed our mark. Three of those, all by halogens or their atoms, had a stage for which no path to a stable product was found, and the other five were off by 0.8 eV on average (about 80%). These checks, and any counts of repeated searches, are from calculations in our DFT code, another code. The quickest 26 of 28 steps that were searched afresh in both codes had the same sort of outcome, though in one a search found only a part of the path. Their r²SCAN+rVV10 barriers and other energies differed by a mean 0.018 eV (under 2%), and by at most 0.05 eV but for two reaction energies (0.13 and 0.28 eV), whose searches probably found different products. The other 2 weren't compared. RPBE has no dispersion term, so can put a state that dispersion binds, as it does a large adsorbed molecule, far too high. The methods' agreement is therefore also counted without it."}, {"for": ["HCl", "H₂O"], "about": "Plane-wave PAW DFT on slabs in VASP 6.6.1, with no zero-point terms. A learned potential proposed the structures, r²SCAN+rVV10 converged them, and any other method is a single point on those. Where 17 saddles from the same search were set against experiments, mostly for small molecules on silicon and metals, r²SCAN+rVV10's energy from the gas was off by 0.38 eV on average (70% of their mean size), and too low in 16. Against seven measured activation energies of eliminations from silanes, halodisilanes and germanes in the gas, r²SCAN+rVV10 with zero-point terms was off by 0.18 eV on average (8%), and missed our mark on the changes between like reactions (0.28 eV off, or about 100% of their mean size). On those molecules ωB97M-V (7%) and CCSD(T) (5%) met our marks. The highest step of one atom's removal didn't predict the measured activation energies of eight whole etches of Si and SiO₂, and missed our mark. Three of those, all by halogens or their atoms, had a stage for which no path to a stable product was found, and the other five were off by 0.8 eV on average (about 80%). These checks, and any counts of repeated searches, are from calculations in our DFT code, another code. The quickest 26 of 28 steps that were searched afresh in both codes had the same sort of outcome, though in one a search found only a part of the path. Their r²SCAN+rVV10 barriers and other energies differed by a mean 0.018 eV (under 2%), and by at most 0.05 eV but for two reaction energies (0.13 and 0.28 eV), whose searches probably found different products. The other 2 weren't compared. RPBE has no dispersion term, so can put a state that dispersion binds, as it does a large adsorbed molecule, far too high. The methods' agreement is therefore also counted without it. A value “on a cluster” is a hybrid's on the slab, corrected to the named method on a cluster that is cut from it, and so isn't independent of that hybrid's."}], "members": [{"member": "Br₂", "note": "Its own record lists a doubt. A search for the etchant's first reaction there has a record of its own. Earlier steps left its group in a pit, and the value includes the relief of any strain there.", "r²SCAN+rVV10": -0.26, "HSE06-D3(BJ)": -0.27, "rev-vdW-DF2": -0.24, "RPBE": 0.19}, {"member": "HCl", "note": "Earlier steps left its group in a pit, and the value includes the relief of any strain there.", "r²SCAN+rVV10": -0.16, "CCSD(T) on a cluster": -0.13, "HSE06-D3(BJ)": -0.15, "rev-vdW-DF2": -0.13, "RPBE": 0.13, "ωB97M-V on a cluster": -0.13}, {"member": "H₂O", "note": "Its own record lists a doubt. Its path starts with one bond already parted, for which no saddle was located. Earlier steps left its group in a pit, and the value includes the relief of any strain there.", "r²SCAN+rVV10": -0.42, "CCSD(T) on a cluster": -0.3, "HSE06-D3(BJ)": -0.32, "rev-vdW-DF2": -0.34, "RPBE": 0.12, "ωB97M-V on a cluster": -0.33}], "agreement": {"margin": 0.03, "all methods but RPBE and CCSD(T) on a cluster and ωB97M-V on a cluster": {"on_each_member's_sign": {"agree": 3, "disagree": 0}, "on_each_pair's_order": {"agree": 3, "disagree": 0}}, "all methods": {"on_each_member's_sign": {"agree": 0, "disagree": 3}, "on_each_pair's_order": {"agree": 1, "disagree": 1, "too_close_to_tell": 1}}, "HSE06-D3(BJ) against r²SCAN+rVV10": {"on_each_member's_sign": {"agree": 3, "disagree": 0}, "on_each_pair's_order": {"agree": 3, "disagree": 0}, "mean_difference": 0.0333, "mean_absolute_difference_as_percent_of_the_mean_size": 14.3, "mean_absolute_difference_in_changes_between_members_as_percent_of_their_mean_size": 42.3}, "rev-vdW-DF2 against r²SCAN+rVV10": {"on_each_member's_sign": {"agree": 3, "disagree": 0}, "on_each_pair's_order": {"agree": 3, "disagree": 0}, "mean_difference": 0.0433, "mean_absolute_difference_as_percent_of_the_mean_size": 15.5, "mean_absolute_difference_in_changes_between_members_as_percent_of_their_mean_size": 23.1}, "RPBE against r²SCAN+rVV10": {"on_each_member's_sign": {"agree": 0, "disagree": 3}, "on_each_pair's_order": {"agree": 1, "disagree": 1, "too_close_to_tell": 1}, "mean_difference": 0.427, "mean_absolute_difference_as_percent_of_the_mean_size": 152.4, "mean_absolute_difference_in_changes_between_members_as_percent_of_their_mean_size": 96.2}, "CCSD(T) on a cluster against r²SCAN+rVV10": {"on_each_member's_sign": {"agree": 2, "disagree": 0}, "on_each_pair's_order": {"agree": 1, "disagree": 0}, "mean_difference": 0.075, "mean_absolute_difference_as_percent_of_the_mean_size": 25.9, "mean_absolute_difference_in_changes_between_members_as_percent_of_their_mean_size": 34.6}, "ωB97M-V on a cluster against r²SCAN+rVV10": {"on_each_member's_sign": {"agree": 2, "disagree": 0}, "on_each_pair's_order": {"agree": 1, "disagree": 0}, "mean_difference": 0.06, "mean_absolute_difference_as_percent_of_the_mean_size": 20.7, "mean_absolute_difference_in_changes_between_members_as_percent_of_their_mean_size": 23.1}}}, {"quantity": "the reaction energy, in eV", "methods_and_checks": [{"for": ["Br₂", "Cl₂"], "about": "Plane-wave PAW DFT on slabs in VASP 6.6.1, with no zero-point terms. A learned potential proposed the structures, r²SCAN+rVV10 converged them, and any other method is a single point on those. Where 17 saddles from the same search were set against experiments, mostly for small molecules on silicon and metals, r²SCAN+rVV10's energy from the gas was off by 0.38 eV on average (70% of their mean size), and too low in 16. Against seven measured activation energies of eliminations from silanes, halodisilanes and germanes in the gas, r²SCAN+rVV10 with zero-point terms was off by 0.18 eV on average (8%), and missed our mark on the changes between like reactions (0.28 eV off, or about 100% of their mean size). On those molecules ωB97M-V (7%) and CCSD(T) (5%) met our marks. The highest step of one atom's removal didn't predict the measured activation energies of eight whole etches of Si and SiO₂, and missed our mark. Three of those, all by halogens or their atoms, had a stage for which no path to a stable product was found, and the other five were off by 0.8 eV on average (about 80%). These checks, and any counts of repeated searches, are from calculations in our DFT code, another code. The quickest 26 of 28 steps that were searched afresh in both codes had the same sort of outcome, though in one a search found only a part of the path. Their r²SCAN+rVV10 barriers and other energies differed by a mean 0.018 eV (under 2%), and by at most 0.05 eV but for two reaction energies (0.13 and 0.28 eV), whose searches probably found different products. The other 2 weren't compared. RPBE has no dispersion term, so can put a state that dispersion binds, as it does a large adsorbed molecule, far too high. The methods' agreement is therefore also counted without it."}, {"for": ["HCl", "H₂O"], "about": "Plane-wave PAW DFT on slabs in VASP 6.6.1, with no zero-point terms. A learned potential proposed the structures, r²SCAN+rVV10 converged them, and any other method is a single point on those. Where 17 saddles from the same search were set against experiments, mostly for small molecules on silicon and metals, r²SCAN+rVV10's energy from the gas was off by 0.38 eV on average (70% of their mean size), and too low in 16. Against seven measured activation energies of eliminations from silanes, halodisilanes and germanes in the gas, r²SCAN+rVV10 with zero-point terms was off by 0.18 eV on average (8%), and missed our mark on the changes between like reactions (0.28 eV off, or about 100% of their mean size). On those molecules ωB97M-V (7%) and CCSD(T) (5%) met our marks. The highest step of one atom's removal didn't predict the measured activation energies of eight whole etches of Si and SiO₂, and missed our mark. Three of those, all by halogens or their atoms, had a stage for which no path to a stable product was found, and the other five were off by 0.8 eV on average (about 80%). These checks, and any counts of repeated searches, are from calculations in our DFT code, another code. The quickest 26 of 28 steps that were searched afresh in both codes had the same sort of outcome, though in one a search found only a part of the path. Their r²SCAN+rVV10 barriers and other energies differed by a mean 0.018 eV (under 2%), and by at most 0.05 eV but for two reaction energies (0.13 and 0.28 eV), whose searches probably found different products. The other 2 weren't compared. RPBE has no dispersion term, so can put a state that dispersion binds, as it does a large adsorbed molecule, far too high. The methods' agreement is therefore also counted without it. A value “on a cluster” is a hybrid's on the slab, corrected to the named method on a cluster that is cut from it, and so isn't independent of that hybrid's."}], "members": [{"member": "Br₂", "note": "Its own record lists a doubt. A search for the etchant's first reaction there has a record of its own. Earlier steps left its group in a pit, and the value includes the relief of any strain there.", "r²SCAN+rVV10": -2.28, "HSE06-D3(BJ)": -2.28, "rev-vdW-DF2": -2.14, "RPBE": -2.46}, {"member": "Cl₂", "note": "Its own record lists a doubt. A search for the etchant's first reaction there has a record of its own. Earlier steps left its group in a pit, and the value includes the relief of any strain there.", "r²SCAN+rVV10": -3.16, "HSE06-D3(BJ)": -3.08, "rev-vdW-DF2": -2.97, "RPBE": -3.37}, {"member": "HCl", "note": "Earlier steps left its group in a pit, and the value includes the relief of any strain there.", "r²SCAN+rVV10": -0.92, "CCSD(T) on a cluster": -1.09, "HSE06-D3(BJ)": -0.93, "rev-vdW-DF2": -0.9, "RPBE": -1.65, "ωB97M-V on a cluster": -1.08}, {"member": "H₂O", "note": "Its own record lists a doubt. Earlier steps left its group in a pit, and the value includes the relief of any strain there.", "r²SCAN+rVV10": -1.12, "CCSD(T) on a cluster": -1.33, "HSE06-D3(BJ)": -1.1, "rev-vdW-DF2": -1.07, "RPBE": -1.77, "ωB97M-V on a cluster": -1.28}], "agreement": {"margin": 0.03, "all methods but RPBE and CCSD(T) on a cluster and ωB97M-V on a cluster": {"on_each_member's_sign": {"agree": 4, "disagree": 0}, "on_each_pair's_order": {"agree": 6, "disagree": 0}}, "all methods": {"on_each_member's_sign": {"agree": 4, "disagree": 0}, "on_each_pair's_order": {"agree": 6, "disagree": 0}}, "HSE06-D3(BJ) against r²SCAN+rVV10": {"on_each_member's_sign": {"agree": 4, "disagree": 0}, "on_each_pair's_order": {"agree": 6, "disagree": 0}, "mean_difference": 0.0225, "mean_absolute_difference_as_percent_of_the_mean_size": 1.5, "mean_absolute_difference_in_changes_between_members_as_percent_of_their_mean_size": 3.7}, "rev-vdW-DF2 against r²SCAN+rVV10": {"on_each_member's_sign": {"agree": 4, "disagree": 0}, "on_each_pair's_order": {"agree": 6, "disagree": 0}, "mean_difference": 0.1, "mean_absolute_difference_as_percent_of_the_mean_size": 5.3, "mean_absolute_difference_in_changes_between_members_as_percent_of_their_mean_size": 7.6}, "RPBE against r²SCAN+rVV10": {"on_each_member's_sign": {"agree": 4, "disagree": 0}, "on_each_pair's_order": {"agree": 6, "disagree": 0}, "mean_difference": -0.443, "mean_absolute_difference_as_percent_of_the_mean_size": 23.7, "mean_absolute_difference_in_changes_between_members_as_percent_of_their_mean_size": 26.5}, "CCSD(T) on a cluster against r²SCAN+rVV10": {"on_each_member's_sign": {"agree": 2, "disagree": 0}, "on_each_pair's_order": {"agree": 1, "disagree": 0}, "mean_difference": -0.19, "mean_absolute_difference_as_percent_of_the_mean_size": 18.6, "mean_absolute_difference_in_changes_between_members_as_percent_of_their_mean_size": 20.0}, "ωB97M-V on a cluster against r²SCAN+rVV10": {"on_each_member's_sign": {"agree": 2, "disagree": 0}, "on_each_pair's_order": {"agree": 1, "disagree": 0}, "mean_difference": -0.16, "mean_absolute_difference_as_percent_of_the_mean_size": 15.7, "mean_absolute_difference_in_changes_between_members_as_percent_of_their_mean_size": 0.0}}}]}